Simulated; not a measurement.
{"formula": "Sr2PtAgZn6", "space_group": "C2/m", "property": "electric field gradients and quadrupole couplings", "method": {"name": "r²SCAN", "program": "dft", "known_error": "These runs use's own PAW data, which differ from the ground state's."}, "notes": ["The gradients are for atoms at rest. Vzz is the tensor's principal value of largest size. A coupling is the size of eQVzz/h, for the isotope's tabulated quadrupole moment Q (Stone, IAEA, INDC(NDS)-0833, 2021). A site's number counts its element's sites in the structure's order.", "Spin–orbit coupling is left out, which can move the gradients at and beside Pt. In our tests it moved some heavy elements' by next to nothing, and Bi's in Bi₂Se₃ by over half.", "We haven't compared a gradient at Pt with measurement, so the known error doesn't cover it."], "caution": "Some of these results are doubtful; see the notes after them.", "structure": {"cell": {"a": 12.788, "b": 5.173, "c": 8.864, "beta": 133.51}, "sites": [["Sr", "4i", 0.2582, 0, 0.7046], ["Pt", "2a", 0, 0, 0], ["Ag", "2d", 0, 0.5, 0.5], ["Zn", "4i", 0.2472, 0, 0.0843], ["Zn", "8j", 0.0258, 0.2514, 0.78]], "relaxed_in": "r²SCAN", "starting_structure": "a calculated one from the Alexandria database"}, "values": {"sites": {"Sr": {"Vzz_1e21_V_per_m2": 3.25, "asymmetry": 0.74, "isotope": "87Sr", "quadrupole_coupling_size_MHz": 24.0, "highest_NQR_line_MHz": 3.81}, "Pt": {"Vzz_1e21_V_per_m2": -14.1, "asymmetry": 0.07, "Vzz_axis": "at 35° to its shortest bond (to Zn)"}, "Ag": {"Vzz_1e21_V_per_m2": -7.25, "asymmetry": 0.1}, "Zn1": {"Vzz_1e21_V_per_m2": -4.93, "asymmetry": 0.26, "isotope": "67Zn", "quadrupole_coupling_size_MHz": 14.5, "highest_NQR_line_MHz": 4.3}, "Zn2": {"Vzz_1e21_V_per_m2": -6.22, "asymmetry": 0.3, "isotope": "67Zn", "quadrupole_coupling_size_MHz": 18.3, "highest_NQR_line_MHz": 5.41}}}, "ground_state": {"method": "r²SCAN", "program": "dft", "energy_above_hull_meV_per_atom": 90, "magnetic_order": "none"}, "notes_on_the_results": {"notes": ["By Löwdin's projections in the DFT code, Pt's d orbitals hold 9.31 electrons, and dxy + dx²−y² − (dxz + dyz)/2 − dz² is +0.07, with z along the axis of Vzz. These counts move charge from anions to cations, so they compare only between sites with like neighbours, and to about 0.03 electron. A positive imbalance makes Vzz more positive, but uneven p orbitals, which aren't counted, often outweigh it.", "The gradient at Pt is what is left of large parts that cancel.", "At Sr, Ag, Zn1 and Zn2, a coarser mesh of k-points may change the gradient by up to a quarter, or by 0.04 × 10²¹ V/m² where it is small."]}, "run_times": {"this_property": ["r²SCAN single point with electric field gradients (10 atoms, 2,048 k-points): 27 s on 16 vCPUs (AMD EPYC).", "r²SCAN single point with electric field gradients on a coarser k-mesh as a check (10 atoms, 900 k-points): 2.9 min on 4 vCPUs (Intel Xeon).", "r²SCAN single point (10 atoms, 480 k-points): 18 s on 16 vCPUs (AMD EPYC).", "Together these used 24 vCPU-minutes."]}}